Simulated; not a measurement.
{"formula": "Co(OH)Cl", "space_group": "P6_3mc", "property": "band gap", "method": {"name": "HSE06, without phonons or spin–orbit coupling", "program": "dft", "known_error": "In our tests on 44 magnetic insulators of 3d metals, HSE06 missed the measured gap, mostly an edge of absorption, by 0.7 eV on average, and was usually too wide."}, "notes": ["Excitations within a partly filled d shell can absorb light far below this gap.", "The remaining notes are on the crystal's structure and ground state.", "r²SCAN+U+rVV10 can choose the wrong magnetic order, or give one to a crystal that really has none."], "structure": {"cell": {"a": 3.367, "c": 10.059}, "sites": [["Co", "2b", "1/3", "2/3", 0], ["O", "2a", 0, 0, 0.0758], ["H", "2a", 0, 0, 0.1723], ["Cl", "2b", "1/3", "2/3", 0.3424]], "relaxed_in": "r²SCAN+U+rVV10 (U = 2.3 eV on Co)", "starting_structure": "a calculated one from the Alexandria database"}, "values": {"band_gap_eV": 4.56, "gap_type": "direct", "valence_top_at": "A", "conduction_bottom_at": "A", "least_direct_gap_eV": 4.56, "sizes_of_the_largest_moments_within_atomic_spheres_μB": {"Co": 2.62}}, "ground_state": {"method": "r²SCAN+U+rVV10", "program": "dft", "energy_above_hull_meV_per_atom": 29, "band_gap_eV": 3.45, "magnetic_order": "antiferromagnetic"}, "notes_on_the_results": {"notes": ["The remaining notes are on the crystal's structure and ground state.", "The crystal lies 29 meV per atom above another structure of this formula, one built by analogy with a form of CuOHCl, in space group P2_1/c."]}, "run_times": {"this_property": ["HSE06 single point with band energies (8 atoms, 72 k-points, bands at 1 k-point, spin-polarised): 18 s on 16 vCPUs (Intel Xeon)."]}}